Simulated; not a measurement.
{"formula": "Sr6Si2ON", "space_group": "Fm-3m", "property": "Bader charges", "method": {"name": "r²SCAN+rVV10, with Bader's analysis of the density", "program": "our DFT code", "known_error": "In our tests on over 100 crystals, our DFT code's and VASP's mean charges of an element differed by 0.01 e in the median, and by about 0.3 e at most, in perchlorates, where our DFT code's match a calculation with all the electrons."}, "notes": ["A Bader charge is not an oxidation state: in a salt it's usually smaller, and in an alloy it also counts how the atoms share the space.", "Our own script averages the atoms' charges, and gives any maximum of the density on a bond between two like atoms of a non-metal or metalloid to those atoms.", "Electrons between the atoms, as in an electride, count as an atom's unless the density has a maximum there."], "values": {"mean_charges_e": {"Sr": 1.34, "Si": -2.25, "O": -1.56, "N": -2.01}, "mean_basin_volumes_Å3": {"Sr": 20.2, "Si": 51.4, "O": 16.4, "N": 19.0}}, "structure": {"cell": {"a": 10.127}, "sites": [["Sr", "24e", 0.2514, 0, 0], ["Si", "8c", 0.25, 0.25, 0.25], ["O", "4a", 0, 0, 0], ["N", "4b", 0.5, 0.5, 0.5]], "relaxed_in": "r²SCAN+rVV10", "starting_structure": "a calculated one from the Alexandria database"}, "ground_state": {"method": "r²SCAN+rVV10", "program": "our DFT code", "energy_above_hull_meV_per_atom": 64, "magnetic_order": "none"}, "run_times": {"this_property": ["Our DFT code, r²SCAN+rVV10 single point with Bader charges (10 atoms, 7×7×7 k-mesh): 19 s on 4 vCPUs (AMD EPYC)."]}}